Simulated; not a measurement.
{"subject": "A step of wet etching: the Si–N bond of Si(NH₂)₂F–NHSiH₃, attacked in water by F⁻ with NH₄⁺, with 3 further water molecules", "context": "The cluster is a free molecule that stands for one site of silicon nitride, with no lattice to hold it. The etchant is met in ammonium fluoride. Clusters and etchants are crossed systematically, so this needn't be a workable etch, and one step's rate isn't a film's etch rate.", "cluster_smiles": "N[Si:1](N)(F)[NH:2][SiH3]", "etchant_smiles": "[F-:3].[NH4+]", "numbered_atoms": "1 is the centre, 2 leaves it, and 3 or an atom like it attacks. Protons on N, O, S and halogens are free to move, so the names are of the starting forms.", "total_charge": 0, "method": {"search": "A learned potential (OrbMol-v2), with a correction for the solvent that we fitted to DFT, searched at random for the complexes, intermediates and saddles, with protons passing directly or by way of the other molecules. It kept only paths on which the named etchant breaks the named bond, though a water may bind the centre too, and which leave the cluster's other bonds whole. So an attack by another of the molecules, on another bond or on a capping group may be faster. Most of that search ran on a quicker network that we taught to copy the potential, which then refined the lowest. All structures are closed shells, so no path by way of radicals, or of the solid's own electrons and holes, was searched.", "structures_and_vibrations": "B3LYP-D4 in PySCF, in a C-PCM continuum of water with SMD's radii (but at least 2 Å for metals), then converged the lowest candidates, followed each saddle downhill to both its ends by relaxations in short steps, and gave the vibrations, by differences of its forces. Its basis is def2-SVP on H to F, and def2-TZVP on heavier atoms without the main groups' f functions, with diffuse functions on N, chalcogens and halogens. Every structure, vibration and energy here is from DFT or beyond. ", "energies": "Final energies are single points by PySCF, in the def2-TZVPD basis with density fitting, in SMD's continuum of water at 25 °C, with SMD18's radii for Br and I and at least 2 Å for each metal. Elements past Kr have def2's scalar-relativistic core potentials, and there is no other relativity, no spin–orbit coupling and no counterpoise correction. The second continuum is C-PCM, with 1.2 times the van der Waals radii (1.32 Å for H, and at least 2.4 Å for metals) and no surface tensions. The values in a vacuum are on the same structures. There most ions with two or more negative charges don't bind their last electrons, which only the basis holds in. CCSD(T) is a composite estimate of its basis limit in a vacuum, with ωB97M-V's solvation energy added: Hartree–Fock in quadruple zeta, MP2's correlation extrapolated from triple and quadruple zeta (both by PySCF), and Psi4's DLPNO-CCSD(T) less its local MP2 in triple zeta, with its normal cut-offs, but for a tight one on pairs and looser ones on triples. The bases are jun-cc-pV(n+d)Z for H, B to F and Al to Cl, cc-pwCVnZ for the d block, and aug-cc-pwCVnZ less its highest diffuse shell for the heavier p block, with core potentials from Cu on. The d block's outer cores and the heavier p block's d shells are correlated, and other cores are frozen. On 14 small reactions of ours, the local approximation was 0.014 eV (0.6% of their mean size) from canonical CCSD(T) on average, and at most 0.04 eV (3%), and bound every complex a little too weakly.", "charges_and_bond_orders": "Charges, Wiberg's bond orders (both in intrinsic atomic orbitals) and frontier levels are ωB97M-V's in SMD. Atoms are numbered by their lines in that point's own structure, and angles are in degrees.", "free_energies": "A free energy adds to each method's energy the zero-point and thermal terms of a rigid rotor and harmonic oscillator, with Grimme's free-rotor entropy for soft modes, at 1 mol/L. Each state is the lowest arrangement that was found for it, with no symmetry number or entropy of conformers, so values are for one bond. Changes of conformer and of hydrogen bonds, the moves of protons away from an intermediate's centre or within the reactants' and products' complexes, and a metal's uptake of water are all taken to be fast.", "barriers_and_rates": "The barrier is the largest rise in free energy along the path, from the separate reactants, their complex, or any intermediate that is reached before that rise's top. B3LYP-D4, with estimated thermal terms, judges which minima off the path are so reached. But where such a minimum seemed deep enough to raise the barrier, and its way in lay within about 30 kJ/mol of that top, ωB97M-V at 25 °C settles it for all methods. Every method's barrier is along the path that is lowest by ωB97M-V, which needn't be its own lowest. Rates are Eyring's, with no tunnelling or recrossing. The continuum is that of pure water at 25 °C at every temperature, which is a rough stand-in for a hot or concentrated bath, and its own entropy is counted in the energy. Bringing molecules together costs a gas's entropy here, so a barrier from the separate reactants probably grows too fast with temperature, by roughly 15 kJ/mol in 100 K, and these rates give no reliable activation energy."}, "known_errors": "These calculations missed their check against measurements, in every method. On 31 measured rates of molecules in water, ωB97M-V's barriers are 13 kJ/mol (17%) off on average, which is over a hundredfold in rate. It orders 49 of 53 clearly different pairs of molecules' rates rightly, but its differences are about as far off as the measured ones are large. Against 19 etch rates of Si, Ge and their compounds, each taken as one site's barrier, it's 27 kJ/mol (30%) off, and orders only 16 of 21 clear pairs rightly, so it doesn't predict selectivities. Its 22 activation energies are 30 kJ/mol (51%) too low on average. No molecule tested an oxidation, fluoride's attack on Si, or any bond of Si or Ge but Si–O, and nothing tested HfO₂, ZrO₂, a low-k film or any III–V compound but AlN. For Si–N bonds, ωB97M-V's barriers are 38 kJ/mol (40%) too low on average against six etch rates of silicon nitride, and they wrongly make it faster than silica in dilute HF. In our own tests, three new searches in place of the one, with an earlier and less thorough way of following them up, moved 102 barriers by 4 kJ/mol (6%) on average, 13 of them by over 10, and by at most 26. Converging and vibrating the structures again in a triple-zeta basis on every atom moved 21 smaller cases' barriers by 1.2 kJ/mol (1.4%) on average, and by at most 4. The forces leave out the grid's response. Adding it, on a finer grid, moved 34 structures' free energies by 0.3 kJ/mol on average (0.4% of a typical barrier), and by at most 3.", "separate_reactants": {"about": "The zero of every level is the cluster alone at 1 mol/L, and the etchant together with its waters at 1 mol/L, each in the continuum. That leaves out the coming together of F⁻ and NH₄⁺ from a dilute bath, whose free energy is −6 kJ/mol by ωB97M-V at 1 mol/L, from three waters round each. The etchant's waters are arranged as in a further search, for forms with fewer hydrogen bonds, whose softer vibrations lower the free energy. ", "cluster": {"centre": "Si2", "centre's_charge": 1.85, "centre's_neighbours": [{"atoms": "Si2–N5", "group": "NH(Si), which leaves", "length_ang": 1.715, "bond_order": 0.76, "charge": -1.21, "hydrogen_bonds_accepted": 0}, {"atoms": "Si2–N1", "group": "NH₂", "length_ang": 1.704, "bond_order": 0.82, "charge": -1.06, "hydrogen_bonds_accepted": 0, "angle_from_the_leaving_atom": 121}, {"atoms": "Si2–N3", "group": "NH₂", "length_ang": 1.691, "bond_order": 0.86, "charge": -1.05, "hydrogen_bonds_accepted": 0, "angle_from_the_leaving_atom": 106}, {"atoms": "Si2–F4", "group": "F", "length_ang": 1.635, "bond_order": 0.59, "charge": -0.6, "hydrogen_bonds_accepted": 0, "angle_from_the_leaving_atom": 104}], "highest_filled_eV": -9.524, "lowest_empty_eV": 0.815}, "etchant_with_its_waters": {"molecules": "F⁻ + NH₄⁺ + 3 H₂O", "highest_filled_eV": -11.274, "imaginary_modes_counted_as_real_per_cm": ["50i", "33i", "23i", "15i"]}}, "mechanism": "associative: the centre takes a new group, and the bond breaks afterwards", "lowest_path_found": [{"point": "the reactants' complex", "molecules": "Si₂H₈N₃F + F⁻ + NH₄⁺ + 3 H₂O", "free_energy_at_25_C_kJ_per_mol": {"ωB97M-V": 33.3, "PBE0-D3(BJ)": 24.2, "r²SCAN-D4": 26.2, "LC-ωPBE-D3(BJ)": 35.4, "ωB97M-V in C-PCM": 30.4}, "energy_without_thermal_terms_by_ωB97M-V_kJ_per_mol": -43.7, "centre": "Si2", "centre's_charge": 1.86, "centre's_neighbours": [{"atoms": "Si2–N5", "group": "NH(Si), which leaves", "length_ang": 1.698, "bond_order": 0.82, "charge": -1.21, "hydrogen_bonds_accepted": 0}, {"atoms": "Si2–N1", "group": "NH₂", "length_ang": 1.713, "bond_order": 0.81, "charge": -1.03, "hydrogen_bonds_accepted": 1, "angle_from_the_leaving_atom": 113}, {"atoms": "Si2–N3", "group": "NH₂", "length_ang": 1.714, "bond_order": 0.8, "charge": -1.03, "hydrogen_bonds_accepted": 1, "angle_from_the_leaving_atom": 113}, {"atoms": "Si2–F4", "group": "F", "length_ang": 1.637, "bond_order": 0.59, "charge": -0.59, "hydrogen_bonds_accepted": 0, "angle_from_the_leaving_atom": 103}]}, {"point": "saddle 1", "what": "Between the two ends of its descents, Si2–F7 forms.", "unstable_mode_per_cm": "97i", "that_mode_mostly_changes": ["Si2–F7"], "free_energy_at_25_C_kJ_per_mol": {"ωB97M-V": 43.4, "PBE0-D3(BJ)": 44.4, "r²SCAN-D4": 39.1, "LC-ωPBE-D3(BJ)": 47.5, "ωB97M-V in C-PCM": 46.4}, "energy_without_thermal_terms_by_ωB97M-V_kJ_per_mol": -28.5, "centre": "Si2", "centre's_charge": 1.84, "centre's_neighbours": [{"atoms": "Si2–N5", "group": "NH(Si), which leaves", "length_ang": 1.72, "bond_order": 0.76, "charge": -1.2, "hydrogen_bonds_accepted": 0}, {"atoms": "Si2–N1", "group": "NH₂", "length_ang": 1.737, "bond_order": 0.75, "charge": -1.01, "hydrogen_bonds_accepted": 1, "angle_from_the_leaving_atom": 115}, {"atoms": "Si2–N3", "group": "NH₂", "length_ang": 1.711, "bond_order": 0.82, "charge": -1.05, "hydrogen_bonds_accepted": 0, "angle_from_the_leaving_atom": 119}, {"atoms": "Si2–F4", "group": "F", "length_ang": 1.651, "bond_order": 0.56, "charge": -0.61, "hydrogen_bonds_accepted": 0, "angle_from_the_leaving_atom": 100}, {"atoms": "Si2–F7", "group": "F", "length_ang": 2.474, "bond_order": 0.12, "charge": -0.65, "hydrogen_bonds_accepted": 3, "angle_from_the_leaving_atom": 80}]}, {"point": "intermediate 1", "what": "an adduct", "molecules": "Si₂H₈N₃F₂⁻ + NH₄⁺ + 3 H₂O", "free_energy_at_25_C_kJ_per_mol": {"ωB97M-V": 19.3, "PBE0-D3(BJ)": 16.2, "r²SCAN-D4": 11.5, "LC-ωPBE-D3(BJ)": 26.4, "ωB97M-V in C-PCM": 9.9}, "energy_without_thermal_terms_by_ωB97M-V_kJ_per_mol": -73.0, "centre": "Si2", "centre's_charge": 1.83, "centre's_neighbours": [{"atoms": "Si2–N5", "group": "NH(Si), which leaves", "length_ang": 1.743, "bond_order": 0.73, "charge": -1.19, "hydrogen_bonds_accepted": 0}, {"atoms": "Si2–N1", "group": "NH₂", "length_ang": 1.766, "bond_order": 0.71, "charge": -1.0, "hydrogen_bonds_accepted": 1, "angle_from_the_leaving_atom": 120}, {"atoms": "Si2–N3", "group": "NH₂", "length_ang": 1.763, "bond_order": 0.71, "charge": -1.0, "hydrogen_bonds_accepted": 1, "angle_from_the_leaving_atom": 121}, {"atoms": "Si2–F4", "group": "F", "length_ang": 1.786, "bond_order": 0.41, "charge": -0.63, "hydrogen_bonds_accepted": 1, "angle_from_the_leaving_atom": 89}, {"atoms": "Si2–F7", "group": "F", "length_ang": 1.731, "bond_order": 0.47, "charge": -0.67, "hydrogen_bonds_accepted": 0, "angle_from_the_leaving_atom": 93}]}, {"point": "saddle 2", "what": "Between the two ends of its descents, H16 moves from N8 to N5.", "unstable_mode_per_cm": "1058i", "that_mode_mostly_changes": ["N8–H16", "N5–H16"], "free_energy_at_25_C_kJ_per_mol": {"ωB97M-V": 41.5, "PBE0-D3(BJ)": 35.4, "r²SCAN-D4": 29.3, "LC-ωPBE-D3(BJ)": 43.7, "ωB97M-V in C-PCM": 38.3}, "energy_without_thermal_terms_by_ωB97M-V_kJ_per_mol": -33.4, "centre": "Si2", "centre's_charge": 1.83, "centre's_neighbours": [{"atoms": "Si2–N5", "group": "NH₂(Si), which leaves", "length_ang": 1.83, "bond_order": 0.57, "charge": -1.05, "hydrogen_bonds_accepted": 0}, {"atoms": "Si2–N1", "group": "NH₂", "length_ang": 1.715, "bond_order": 0.82, "charge": -1.03, "hydrogen_bonds_accepted": 0, "angle_from_the_leaving_atom": 116}, {"atoms": "Si2–N3", "group": "NH₂", "length_ang": 1.748, "bond_order": 0.75, "charge": -1.0, "hydrogen_bonds_accepted": 1, "angle_from_the_leaving_atom": 114}, {"atoms": "Si2–F4", "group": "F", "length_ang": 1.722, "bond_order": 0.47, "charge": -0.67, "hydrogen_bonds_accepted": 0, "angle_from_the_leaving_atom": 89}, {"atoms": "Si2–F7", "group": "F", "length_ang": 1.763, "bond_order": 0.43, "charge": -0.64, "hydrogen_bonds_accepted": 1, "angle_from_the_leaving_atom": 89}], "other_changing_bonds": [{"atoms": "N5–H16", "length_ang": 1.275, "bond_order": 0.45}, {"atoms": "N8–H16", "length_ang": 1.331, "bond_order": 0.41}]}, {"point": "intermediate 2", "what": "an adduct", "molecules": "Si₂H₉N₃F₂ + NH₃ + 3 H₂O", "free_energy_at_25_C_kJ_per_mol": {"ωB97M-V": 31.6, "PBE0-D3(BJ)": 31.8, "r²SCAN-D4": 28.1, "LC-ωPBE-D3(BJ)": 37.9, "ωB97M-V in C-PCM": 24.5}, "energy_without_thermal_terms_by_ωB97M-V_kJ_per_mol": -48.1, "centre": "Si2", "centre's_charge": 1.84, "centre's_neighbours": [{"atoms": "Si2–N5", "group": "NH₂(Si), which leaves", "length_ang": 1.86, "bond_order": 0.52, "charge": -0.97, "hydrogen_bonds_accepted": 0}, {"atoms": "Si2–N1", "group": "NH₂", "length_ang": 1.74, "bond_order": 0.77, "charge": -1.0, "hydrogen_bonds_accepted": 1, "angle_from_the_leaving_atom": 113}, {"atoms": "Si2–N3", "group": "NH₂", "length_ang": 1.711, "bond_order": 0.83, "charge": -1.03, "hydrogen_bonds_accepted": 0, "angle_from_the_leaving_atom": 115}, {"atoms": "Si2–F4", "group": "F", "length_ang": 1.713, "bond_order": 0.48, "charge": -0.66, "hydrogen_bonds_accepted": 0, "angle_from_the_leaving_atom": 89}, {"atoms": "Si2–F7", "group": "F", "length_ang": 1.749, "bond_order": 0.44, "charge": -0.63, "hydrogen_bonds_accepted": 1, "angle_from_the_leaving_atom": 88}]}, {"point": "saddle 3", "what": "Between the two ends of its descents, Si2–N5 breaks.", "unstable_mode_per_cm": "51i", "that_mode_mostly_changes": ["Si2–N5"], "free_energy_at_25_C_kJ_per_mol": {"ωB97M-V": 36.6, "PBE0-D3(BJ)": 39.9, "r²SCAN-D4": 35.7, "LC-ωPBE-D3(BJ)": 49.0, "ωB97M-V in C-PCM": 27.7}, "energy_without_thermal_terms_by_ωB97M-V_kJ_per_mol": -29.3, "centre": "Si2", "centre's_charge": 1.95, "centre's_neighbours": [{"atoms": "Si2–N5", "group": "NH₂(Si), which leaves", "length_ang": 3.107, "bond_order": 0.05, "charge": -1.02, "hydrogen_bonds_accepted": 0}, {"atoms": "Si2–N1", "group": "NH₂", "length_ang": 1.677, "bond_order": 0.87, "charge": -1.06, "hydrogen_bonds_accepted": 0, "angle_from_the_leaving_atom": 81}, {"atoms": "Si2–N3", "group": "NH₂", "length_ang": 1.702, "bond_order": 0.81, "charge": -1.03, "hydrogen_bonds_accepted": 1, "angle_from_the_leaving_atom": 73}, {"atoms": "Si2–F4", "group": "F", "length_ang": 1.623, "bond_order": 0.61, "charge": -0.6, "hydrogen_bonds_accepted": 0, "angle_from_the_leaving_atom": 173}, {"atoms": "Si2–F7", "group": "F", "length_ang": 1.621, "bond_order": 0.61, "charge": -0.58, "hydrogen_bonds_accepted": 0, "angle_from_the_leaving_atom": 75}], "other_imaginary_modes_counted_as_real_per_cm": ["14i"]}, {"point": "the products' complex", "molecules": "SiH₈N₂O₂F₂ + SiH₅N + NH₃ + H₂O", "free_energy_at_25_C_kJ_per_mol": {"ωB97M-V": -55.3, "PBE0-D3(BJ)": -48.6, "r²SCAN-D4": -60.1, "LC-ωPBE-D3(BJ)": -47.8, "ωB97M-V in C-PCM": -58.3}, "energy_without_thermal_terms_by_ωB97M-V_kJ_per_mol": -148.2, "centre": "Si2", "centre's_charge": 1.88, "centre's_neighbours": [{"atoms": "Si2–N5", "group": "NH₂(Si), which leaves", "length_ang": 4.126, "bond_order": 0, "charge": -1.01, "hydrogen_bonds_accepted": 1}, {"atoms": "Si2–N1", "group": "NH₃", "length_ang": 1.995, "bond_order": 0.42, "charge": -0.76, "hydrogen_bonds_accepted": 0}, {"atoms": "Si2–N3", "group": "NH₃", "length_ang": 1.974, "bond_order": 0.42, "charge": -0.76, "hydrogen_bonds_accepted": 0}, {"atoms": "Si2–F4", "group": "F", "length_ang": 1.73, "bond_order": 0.48, "charge": -0.66, "hydrogen_bonds_accepted": 0}, {"atoms": "Si2–F7", "group": "F", "length_ang": 1.707, "bond_order": 0.51, "charge": -0.65, "hydrogen_bonds_accepted": 0}, {"atoms": "Si2–O9", "group": "OH", "length_ang": 1.711, "bond_order": 0.62, "charge": -0.96, "hydrogen_bonds_accepted": 1}, {"atoms": "Si2–O10", "group": "OH", "length_ang": 1.733, "bond_order": 0.61, "charge": -0.96, "hydrogen_bonds_accepted": 0}]}], "barrier": {"at_25_C_kJ_per_mol": {"ωB97M-V": 43.4, "PBE0-D3(BJ)": 44.4, "r²SCAN-D4": 39.4, "LC-ωPBE-D3(BJ)": 49.0, "ωB97M-V in C-PCM": 46.4}, "range_over_the_methods_kJ_per_mol": 9.6, "that_range_as_percent_of_ωB97M-V's_barrier": 22, "by_ωB97M-V_it_runs": "from the separate reactants to saddle 1", "its_parts_by_ωB97M-V_kJ_per_mol": {"energy_in_a_vacuum": -84.6, "the_continuum": 56.1, "zero_point_energy": 11.6, "thermal_enthalpy": -3.4, "minus_T_times_entropy": 63.7}, "the_same_rise_by_the_structures'_B3LYP-D4_kJ_per_mol": 50.1}, "rates": [{"celsius": 25, "barrier_by_ωB97M-V_kJ_per_mol": 43.4, "log10_of_the_rate_per_second_with_1_mol_per_L_of_etchant_with_its_parts_together": {"ωB97M-V": 5.2, "PBE0-D3(BJ)": 5.0, "r²SCAN-D4": 5.9, "LC-ωPBE-D3(BJ)": 4.2, "ωB97M-V in C-PCM": 4.7}}, {"celsius": 80, "barrier_by_ωB97M-V_kJ_per_mol": 54.9, "log10_of_the_rate_per_second_with_1_mol_per_L_of_etchant_with_its_parts_together": {"ωB97M-V": 4.7, "PBE0-D3(BJ)": 4.6, "r²SCAN-D4": 5.4, "LC-ωPBE-D3(BJ)": 4.0, "ωB97M-V in C-PCM": 4.3}}], "other_minima": [{"point": "intermediate 3", "what": "an adduct", "molecules": "Si₂H₉N₃F₂ + NH₃ + 3 H₂O", "free_energy_at_25_C_kJ_per_mol": {"ωB97M-V": 0.6, "PBE0-D3(BJ)": -0.8, "r²SCAN-D4": -3.7, "LC-ωPBE-D3(BJ)": 7.0, "ωB97M-V in C-PCM": -5.5}, "energy_without_thermal_terms_by_ωB97M-V_kJ_per_mol": -81.8, "centre": "Si2", "centre's_charge": 1.86, "centre's_neighbours": [{"atoms": "Si2–N5", "group": "NH(Si), which leaves", "length_ang": 1.725, "bond_order": 0.78, "charge": -1.18, "hydrogen_bonds_accepted": 0}, {"atoms": "Si2–N1", "group": "NH₃", "length_ang": 1.852, "bond_order": 0.54, "charge": -0.8, "hydrogen_bonds_accepted": 0, "angle_from_the_leaving_atom": 116}, {"atoms": "Si2–N3", "group": "NH₂", "length_ang": 1.738, "bond_order": 0.77, "charge": -1.0, "hydrogen_bonds_accepted": 1, "angle_from_the_leaving_atom": 128}, {"atoms": "Si2–F4", "group": "F", "length_ang": 1.757, "bond_order": 0.43, "charge": -0.62, "hydrogen_bonds_accepted": 1, "angle_from_the_leaving_atom": 90}, {"atoms": "Si2–F7", "group": "F", "length_ang": 1.712, "bond_order": 0.49, "charge": -0.66, "hydrogen_bonds_accepted": 0, "angle_from_the_leaving_atom": 93}]}], "ways_into_side_wells": [{"from": "intermediate 3", "to": "an adduct", "point": "saddle 4", "what": "Between the two ends of its descents, Si2–O10 forms.", "unstable_mode_per_cm": "100i", "that_mode_mostly_changes": ["Si2–O10"], "free_energy_at_25_C_kJ_per_mol": {"ωB97M-V": 46.4, "PBE0-D3(BJ)": 50.2, "r²SCAN-D4": 40.1, "LC-ωPBE-D3(BJ)": 54.7, "ωB97M-V in C-PCM": 37.8}, "energy_without_thermal_terms_by_ωB97M-V_kJ_per_mol": -34.4, "centre": "Si2", "centre's_charge": 1.84, "centre's_neighbours": [{"atoms": "Si2–N5", "group": "NH(Si), which leaves", "length_ang": 1.761, "bond_order": 0.68, "charge": -1.2, "hydrogen_bonds_accepted": 0}, {"atoms": "Si2–N1", "group": "NH₃", "length_ang": 1.958, "bond_order": 0.46, "charge": -0.74, "hydrogen_bonds_accepted": 0, "angle_from_the_leaving_atom": 95}, {"atoms": "Si2–N3", "group": "NH₂", "length_ang": 1.793, "bond_order": 0.68, "charge": -0.98, "hydrogen_bonds_accepted": 1, "angle_from_the_leaving_atom": 107}, {"atoms": "Si2–F4", "group": "F", "length_ang": 1.687, "bond_order": 0.52, "charge": -0.64, "hydrogen_bonds_accepted": 0, "angle_from_the_leaving_atom": 98}, {"atoms": "Si2–F7", "group": "F", "length_ang": 1.693, "bond_order": 0.5, "charge": -0.63, "hydrogen_bonds_accepted": 0, "angle_from_the_leaving_atom": 95}, {"atoms": "Si2–O10", "group": "OH₂", "length_ang": 2.369, "bond_order": 0.19, "charge": -0.73, "hydrogen_bonds_accepted": 1, "angle_from_the_leaving_atom": 169}]}, {"from": "an adduct", "to": "an adduct", "point": "saddle 5", "what": "Between the two ends of its descents, H27 moves from O10 to N8.", "unstable_mode_per_cm": "761i", "that_mode_mostly_changes": ["N8–H27", "O10–H27"], "free_energy_at_25_C_kJ_per_mol": {"ωB97M-V": 32.8, "PBE0-D3(BJ)": 31.4, "r²SCAN-D4": 16.5, "LC-ωPBE-D3(BJ)": 36.2, "ωB97M-V in C-PCM": 23.1}, "energy_without_thermal_terms_by_ωB97M-V_kJ_per_mol": -46.9, "centre": "Si2", "centre's_charge": 1.82, "centre's_neighbours": [{"atoms": "Si2–N5", "group": "NH(Si), which leaves", "length_ang": 1.801, "bond_order": 0.63, "charge": -1.19, "hydrogen_bonds_accepted": 0}, {"atoms": "Si2–N1", "group": "NH₃", "length_ang": 2.021, "bond_order": 0.4, "charge": -0.75, "hydrogen_bonds_accepted": 0, "angle_from_the_leaving_atom": 89}, {"atoms": "Si2–N3", "group": "NH₂", "length_ang": 1.83, "bond_order": 0.63, "charge": -0.97, "hydrogen_bonds_accepted": 1, "angle_from_the_leaving_atom": 97}, {"atoms": "Si2–F4", "group": "F", "length_ang": 1.723, "bond_order": 0.48, "charge": -0.66, "hydrogen_bonds_accepted": 0, "angle_from_the_leaving_atom": 93}, {"atoms": "Si2–F7", "group": "F", "length_ang": 1.727, "bond_order": 0.46, "charge": -0.65, "hydrogen_bonds_accepted": 0, "angle_from_the_leaving_atom": 90}, {"atoms": "Si2–O10", "group": "OH₂", "length_ang": 1.84, "bond_order": 0.47, "charge": -0.79, "hydrogen_bonds_accepted": 0, "angle_from_the_leaving_atom": 173}], "other_changing_bonds": [{"atoms": "N8–H27", "length_ang": 1.305, "bond_order": 0.42}, {"atoms": "O10–H27", "length_ang": 1.196, "bond_order": 0.44}]}, {"from": "an adduct", "to": "an adduct", "point": "saddle 6", "what": "Between the two ends of its descents, Si2–F7 breaks.", "unstable_mode_per_cm": "130i", "that_mode_mostly_changes": ["Si2–F7"], "free_energy_at_25_C_kJ_per_mol": {"ωB97M-V": 62.7, "PBE0-D3(BJ)": 63.1, "r²SCAN-D4": 53.3, "LC-ωPBE-D3(BJ)": 66.1, "ωB97M-V in C-PCM": 60.7}, "energy_without_thermal_terms_by_ωB97M-V_kJ_per_mol": -29.9, "centre": "Si2", "centre's_charge": 1.81, "centre's_neighbours": [{"atoms": "Si2–N5", "group": "NH(Si), which leaves", "length_ang": 1.754, "bond_order": 0.69, "charge": -1.2, "hydrogen_bonds_accepted": 0}, {"atoms": "Si2–N1", "group": "NH₃", "length_ang": 1.938, "bond_order": 0.46, "charge": -0.75, "hydrogen_bonds_accepted": 0, "angle_from_the_leaving_atom": 100}, {"atoms": "Si2–N3", "group": "NH₂", "length_ang": 1.802, "bond_order": 0.68, "charge": -0.97, "hydrogen_bonds_accepted": 1, "angle_from_the_leaving_atom": 106}, {"atoms": "Si2–F4", "group": "F", "length_ang": 1.719, "bond_order": 0.5, "charge": -0.65, "hydrogen_bonds_accepted": 0, "angle_from_the_leaving_atom": 95}, {"atoms": "Si2–F7", "group": "F", "length_ang": 2.457, "bond_order": 0.14, "charge": -0.73, "hydrogen_bonds_accepted": 1, "angle_from_the_leaving_atom": 173}, {"atoms": "Si2–O10", "group": "OH", "length_ang": 1.727, "bond_order": 0.61, "charge": -0.93, "hydrogen_bonds_accepted": 0, "angle_from_the_leaving_atom": 98}]}, {"from": "intermediate 3", "to": "an adduct", "point": "saddle 7", "what": "Between the two ends of its descents, H13 moves from O11 to N1.", "unstable_mode_per_cm": "464i", "that_mode_mostly_changes": ["O11–H13", "N1–H13"], "free_energy_at_25_C_kJ_per_mol": {"ωB97M-V": 42.4, "PBE0-D3(BJ)": 32.2, "r²SCAN-D4": 25.9, "LC-ωPBE-D3(BJ)": 43.4, "ωB97M-V in C-PCM": 38.8}, "energy_without_thermal_terms_by_ωB97M-V_kJ_per_mol": -34.2, "centre": "Si2", "centre's_charge": 1.89, "centre's_neighbours": [{"atoms": "Si2–N5", "group": "NH(Si), which leaves", "length_ang": 1.71, "bond_order": 0.83, "charge": -1.17, "hydrogen_bonds_accepted": 0}, {"atoms": "Si2–N1", "group": "NH₃", "length_ang": 1.794, "bond_order": 0.64, "charge": -0.87, "hydrogen_bonds_accepted": 0, "angle_from_the_leaving_atom": 124}, {"atoms": "Si2–N3", "group": "NH₃", "length_ang": 1.862, "bond_order": 0.54, "charge": -0.79, "hydrogen_bonds_accepted": 0, "angle_from_the_leaving_atom": 120}, {"atoms": "Si2–F4", "group": "F", "length_ang": 1.725, "bond_order": 0.46, "charge": -0.62, "hydrogen_bonds_accepted": 1, "angle_from_the_leaving_atom": 91}, {"atoms": "Si2–F7", "group": "F", "length_ang": 1.699, "bond_order": 0.5, "charge": -0.65, "hydrogen_bonds_accepted": 0, "angle_from_the_leaving_atom": 94}], "other_changing_bonds": [{"atoms": "N1–H13", "length_ang": 1.184, "bond_order": 0.55}, {"atoms": "O11–H13", "length_ang": 1.359, "bond_order": 0.31}]}, {"from": "an adduct", "to": "an adduct", "point": "saddle 8", "what": "Between the two ends of its descents, Si2–O10 forms and H26 moves from O10 to O11.", "unstable_mode_per_cm": "88i", "that_mode_mostly_changes": ["Si2–O10"], "free_energy_at_25_C_kJ_per_mol": {"ωB97M-V": 70.1, "PBE0-D3(BJ)": 67.9, "r²SCAN-D4": 58.7, "LC-ωPBE-D3(BJ)": 74.3, "ωB97M-V in C-PCM": 67.4}, "energy_without_thermal_terms_by_ωB97M-V_kJ_per_mol": -9.7, "centre": "Si2", "centre's_charge": 1.89, "centre's_neighbours": [{"atoms": "Si2–N5", "group": "NH(Si), which leaves", "length_ang": 1.713, "bond_order": 0.78, "charge": -1.2, "hydrogen_bonds_accepted": 0}, {"atoms": "Si2–N1", "group": "NH₃", "length_ang": 1.882, "bond_order": 0.53, "charge": -0.77, "hydrogen_bonds_accepted": 0, "angle_from_the_leaving_atom": 108}, {"atoms": "Si2–N3", "group": "NH₃", "length_ang": 1.86, "bond_order": 0.55, "charge": -0.79, "hydrogen_bonds_accepted": 0, "angle_from_the_leaving_atom": 110}, {"atoms": "Si2–F4", "group": "F", "length_ang": 1.68, "bond_order": 0.53, "charge": -0.63, "hydrogen_bonds_accepted": 0, "angle_from_the_leaving_atom": 99}, {"atoms": "Si2–F7", "group": "F", "length_ang": 1.678, "bond_order": 0.52, "charge": -0.62, "hydrogen_bonds_accepted": 0, "angle_from_the_leaving_atom": 97}, {"atoms": "Si2–O10", "group": "OH₂", "length_ang": 2.841, "bond_order": 0.08, "charge": -0.84, "hydrogen_bonds_accepted": 0, "angle_from_the_leaving_atom": 175}], "other_changing_bonds": [{"atoms": "O10–H26", "length_ang": 1.037, "bond_order": 0.64}, {"atoms": "O11–H26", "length_ang": 1.522, "bond_order": 0.22}]}], "net_reaction": {"about": "That bond's reaction with the neutral reagent, between separate molecules in the continuum with no explicit water, each at 1 mol/L but for water, which is pure. Against eight measured equilibria, ωB97M-V's net reactions are 28 kJ/mol (109%) too favourable for the four in which HF replaces a borate's OH, and 6 (47%) off on average for the rest. Against the NBS tables (Wagman et al., J. Phys. Chem. Ref. Data 11, Suppl. 2, 1982), ωB97M-V in SMD hydrates a lone HF 14 kJ/mol (43%) too weakly, and a water 4 kJ/mol (16%) too strongly, which by itself makes the side with HF too high.", "smiles": "F + N[Si](N)(F)N[SiH3] >> N[SiH3] + N[Si](N)(F)F", "free_energy_at_25_C_kJ_per_mol": {"ωB97M-V": -77.1, "PBE0-D3(BJ)": -72.6, "r²SCAN-D4": -81.5, "LC-ωPBE-D3(BJ)": -72.2, "CCSD(T)": -76.4, "ωB97M-V in C-PCM": -78.3}, "energy_without_thermal_terms_by_ωB97M-V_kJ_per_mol": -70.9}, "other_saddles_or_held_points": {"about": "These are the structures' own B3LYP-D4 energies, with no thermal terms, above the reactants' complex. None is on the paths above.", "list": [{"between": ["intermediate 3", "intermediate 1"], "is_a_saddle": true, "energy_kJ_per_mol": 0.5, "changing_bonds_ang": ["N–H 1.31", "N–H 1.30"]}, {"between": ["the products' complex", "an adduct"], "is_a_saddle": true, "energy_kJ_per_mol": 2.7, "changing_bonds_ang": ["Si–N 2.88"]}, {"between": ["an adduct", "an adduct"], "is_a_saddle": true, "energy_kJ_per_mol": 14.3, "changing_bonds_ang": ["N–H 1.34", "O–H 1.18"]}, {"between": ["an adduct", "an adduct"], "is_a_saddle": true, "energy_kJ_per_mol": 46.8, "changing_bonds_ang": ["N–H 1.34", "N–H 1.27"]}]}, "starts_in_the_search": 9183, "series": ["Si–NHSiH₃, with NH₂ or F on the centre, in which what changes is the number of F groups on the centre", "Si(NH₂)₂F–NHSiH₃ with each etchant"], "structures_ang": {"the separate cluster": ["N 1.978 -0.869 -0.623", "Si 0.960 0.347 0.002", "N 0.680 -0.005 1.632", "F 1.819 1.703 -0.305", "N -0.572 0.676 -0.695", "Si -2.114 -0.007 -0.296", "H 1.685 -1.843 -0.571", "H 2.507 -0.700 -1.476", "H 1.382 -0.459 2.212", "H -0.009 0.494 2.191", "H -0.570 1.290 -1.511", "H -3.070 0.368 -1.366", "H -2.635 0.493 1.004", "H -2.042 -1.488 -0.196"], "the reactants' complex": ["N 0.550 2.456 0.119", "Si 1.673 1.167 0.010", "N 1.673 0.658 -1.627", "F 3.165 1.660 0.470", "N 1.354 -0.099 1.095", "Si 2.340 -0.773 2.348", "F -1.248 -1.236 0.660", "N -0.838 -0.911 -1.946", "O -2.842 1.150 -2.187", "O -1.104 -3.395 2.108", "O -2.085 1.268 0.431", "H 0.479 3.097 -0.673", "H 0.538 2.995 0.986", "H 2.344 -0.066 -1.886", "H 1.663 1.378 -2.352", "H 0.425 -0.541 0.990", "H 2.681 0.225 3.396", "H 3.626 -1.306 1.823", "H 1.579 -1.882 2.971", "H -1.018 -1.185 -0.942", "H -1.605 -0.280 -2.251", "H -0.788 -1.734 -2.552", "H 0.063 -0.383 -1.973", "H -3.775 0.896 -2.255", "H -2.668 1.246 -1.214", "H -1.942 -3.865 1.992", "H -1.189 -2.576 1.549", "H -1.839 0.321 0.591", "H -1.212 1.716 0.320"], "saddle 1": ["N 0.609 -1.758 -0.530", "Si 0.289 -1.061 1.029", "N -1.131 -1.572 1.835", "F 1.449 -1.844 1.904", "N 0.820 0.564 1.216", "Si 2.359 1.162 1.719", "F -1.409 0.089 -0.355", "N 0.124 1.592 -1.912", "O -2.674 1.811 1.192", "O 2.372 -0.126 -1.923", "O -3.036 -1.748 -1.313", "H -0.162 -1.700 -1.194", "H 0.924 -2.729 -0.489", "H -1.075 -1.697 2.845", "H -2.019 -1.151 1.576", "H 0.109 1.274 1.055", "H 2.487 2.569 1.261", "H 2.553 1.152 3.197", "H 3.455 0.352 1.132", "H 0.318 2.486 -1.449", "H 1.014 1.051 -2.017", "H -0.545 1.022 -1.322", "H -0.283 1.777 -2.834", "H -2.228 1.162 0.592", "H -3.355 2.227 0.643", "H 2.568 -0.551 -2.772", "H 1.817 -0.790 -1.417", "H -2.923 -2.507 -0.721", "H -2.428 -1.057 -0.946"], "intermediate 1": ["N -0.420 -0.578 -1.841", "Si 1.007 -0.864 -0.840", "N 1.591 0.429 0.206", "F -0.081 -1.379 0.480", "N 1.746 -2.442 -0.800", "Si 1.348 -3.764 0.224", "F 2.039 -0.317 -2.117", "N 0.069 2.804 0.328", "O -1.945 1.610 -1.250", "O -2.173 0.230 1.200", "O -1.170 2.166 2.857", "H -1.182 -1.235 -1.672", "H -0.228 -0.562 -2.842", "H 1.550 0.221 1.203", "H 2.529 0.760 -0.018", "H 2.501 -2.598 -1.465", "H -0.046 -4.260 0.058", "H 2.258 -4.889 -0.129", "H 1.536 -3.486 1.674", "H -0.326 2.816 1.288", "H 0.600 3.659 0.143", "H 0.688 1.936 0.232", "H -0.710 2.700 -0.347", "H -2.621 1.710 -1.936", "H -1.357 0.837 -1.539", "H -1.433 -0.384 1.001", "H -2.269 0.748 0.371", "H -1.906 2.697 3.195", "H -1.594 1.436 2.336"], "saddle 2": ["N -1.816 2.244 1.175", "Si -1.253 0.857 0.339", "N -2.007 -0.070 -0.938", "F -1.929 -0.187 1.531", "N 0.414 0.261 0.806", "Si 1.170 1.019 2.221", "F -0.516 1.897 -0.879", "N 0.346 -2.324 1.126", "O 2.166 -1.198 -1.832", "O -0.439 -2.218 -1.775", "O 1.689 1.527 -2.399", "H -1.733 3.183 0.802", "H -2.441 2.182 1.973", "H -2.848 -0.583 -0.678", "H -2.163 0.417 -1.819", "H 0.375 -0.999 0.998", "H 2.453 0.317 2.462", "H 1.438 2.455 1.982", "H 0.278 0.842 3.384", "H 0.039 -2.712 0.227", "H 2.041 -0.246 -2.036", "H -0.310 -2.624 1.850", "H 1.265 -2.717 1.346", "H -1.007 -1.439 -1.499", "H 1.255 -1.569 -1.834", "H -0.787 -2.500 -2.634", "H 1.054 0.350 0.009", "H 0.892 1.721 -1.859", "H 2.376 2.115 -2.048"], "intermediate 2": ["N -0.836 1.241 -1.585", "Si -1.444 0.102 -0.418", "N -2.953 -0.686 -0.252", "F -1.941 1.371 0.621", "N -0.171 -0.384 0.848", "Si -0.662 -1.665 2.012", "F -0.867 -1.221 -1.406", "N 0.787 1.778 2.420", "O 1.412 -2.168 -2.511", "O 2.511 -0.770 -0.341", "O 1.856 1.850 -0.987", "H -1.245 2.173 -1.573", "H 0.902 1.661 -1.212", "H -3.201 -1.517 -0.778", "H -3.742 -0.259 0.222", "H 0.128 0.467 1.425", "H -1.015 -2.885 1.263", "H 0.509 -1.911 2.884", "H -1.796 -1.150 2.801", "H 0.728 2.661 1.907", "H 0.285 1.917 3.300", "H 1.771 1.644 2.661", "H 0.711 -0.680 0.380", "H 1.565 -1.752 -3.373", "H 0.543 -1.822 -2.212", "H 2.260 -1.279 -1.142", "H 2.398 0.173 -0.604", "H 2.242 2.195 -1.805", "H -0.734 0.917 -2.545"], "saddle 3": ["N -1.248 -1.193 -0.302", "Si 0.021 -2.038 -1.002", "N 1.581 -1.739 -0.389", "F -0.268 -3.603 -0.684", "N 0.794 0.841 -1.875", "Si -0.362 1.271 -3.087", "F -0.019 -2.064 -2.622", "N -0.949 -0.744 3.325", "O -1.608 1.733 0.580", "O 1.494 -0.292 2.120", "O 1.073 2.128 1.032", "H -2.203 -1.500 -0.478", "H -1.217 -0.192 -0.099", "H 2.148 -1.040 -0.865", "H 2.145 -2.564 -0.180", "H 1.765 0.805 -2.191", "H -1.721 0.862 -2.658", "H 0.008 0.561 -4.335", "H -0.426 2.730 -3.396", "H -1.345 -1.649 3.057", "H -0.954 -0.712 4.347", "H 0.615 -0.486 2.565", "H -1.610 -0.032 3.005", "H -1.908 2.370 -0.085", "H -0.663 1.968 0.749", "H 1.279 1.263 1.486", "H 1.499 -0.843 1.302", "H 1.315 2.821 1.664", "H 0.764 1.340 -0.983"], "the products' complex": ["N 0.303 1.699 0.077", "Si 1.106 0.652 1.573", "N 2.470 -0.023 0.316", "F 2.139 2.028 1.755", "N -0.364 -1.427 -1.673", "Si -2.014 -1.066 -2.077", "F -0.080 1.395 2.551", "N -2.627 -0.590 1.577", "O 0.144 -0.694 1.138", "O 1.900 -0.172 2.875", "O 1.448 0.511 -2.497", "H 0.459 2.702 0.204", "H -0.709 1.555 0.052", "H -0.117 -1.271 -0.681", "H 2.485 -1.046 0.351", "H 2.340 0.233 -0.670", "H -2.178 -1.202 -3.545", "H -3.028 -1.937 -1.421", "H -2.279 0.335 -1.668", "H 0.768 -0.203 -2.334", "H 3.402 0.298 0.588", "H 0.654 1.455 -0.860", "H -0.021 -2.345 -1.963", "H -0.825 -0.619 1.342", "H -3.037 0.220 1.106", "H -3.132 -1.411 1.237", "H 2.535 0.397 3.330", "H 1.118 1.021 -3.251", "H -2.858 -0.496 2.569"], "intermediate 3": ["N 0.917 1.049 -0.321", "Si 1.028 -0.549 0.610", "N 1.270 -1.975 -0.354", "F -0.706 -0.685 0.365", "N 0.765 -0.438 2.310", "Si -0.725 -0.590 3.170", "F 2.716 -0.309 0.763", "N -0.947 2.784 0.969", "O 1.469 -1.445 -3.111", "O -2.430 0.023 -1.612", "O -0.165 0.783 -3.073", "H 0.239 1.716 0.156", "H 0.562 0.941 -1.292", "H 1.405 -1.641 -2.134", "H 2.151 -2.469 -0.219", "H 1.600 -0.327 2.883", "H -1.705 0.482 2.857", "H -1.407 -1.891 2.944", "H -0.400 -0.495 4.619", "H -0.719 2.918 1.957", "H 0.500 -2.641 -0.391", "H -1.035 3.717 0.558", "H -1.877 2.361 0.941", "H 0.362 -0.042 -3.192", "H 1.124 -2.238 -3.549", "H -1.871 -0.290 -0.870", "H -2.921 -0.759 -1.907", "H -1.020 0.487 -2.689", "H 1.821 1.524 -0.387"], "saddle 4": ["N -1.547 -0.790 -0.290", "Si -0.481 0.725 0.345", "N 0.923 1.832 0.475", "F -1.036 1.527 -1.032", "N -1.697 1.320 1.470", "Si -1.880 0.911 3.123", "F 0.216 -0.368 1.434", "N 1.599 -2.897 -0.371", "O -0.638 -0.886 -3.462", "O 0.867 -0.433 -1.223", "O 2.994 1.340 -1.166", "H -1.575 -0.867 -1.311", "H -1.212 -1.687 0.072", "H -0.935 -0.024 -3.789", "H 0.648 2.797 0.281", "H -2.309 2.056 1.121", "H -0.676 1.202 3.952", "H -3.010 1.701 3.682", "H -2.187 -0.532 3.339", "H 0.793 -3.395 0.014", "H 1.315 1.827 1.418", "H 1.989 -3.493 -1.105", "H 2.298 -2.854 0.374", "H 2.976 1.993 -1.882", "H -0.021 -0.674 -2.720", "H 1.161 -1.350 -0.896", "H 1.692 0.082 -1.359", "H 2.245 1.617 -0.528", "H -2.511 -0.679 0.034"], "saddle 5": ["N -1.461 -2.006 0.139", "Si -0.282 -0.410 0.526", "N 0.710 1.116 0.720", "F -1.673 0.208 1.333", "N 0.332 -1.251 1.996", "Si 1.678 -2.289 2.102", "F 0.901 -1.220 -0.437", "N -2.520 2.234 -0.873", "O 2.674 1.413 -1.036", "O -0.993 0.260 -1.033", "O 0.894 0.808 -2.982", "H -2.164 -1.821 -0.580", "H -1.954 -2.302 0.984", "H 3.312 0.694 -0.917", "H 0.168 1.965 0.548", "H -0.126 -1.013 2.873", "H 1.850 -2.708 3.524", "H 1.548 -3.543 1.301", "H 2.976 -1.683 1.679", "H -2.181 2.906 -0.179", "H 1.071 1.203 1.670", "H -3.455 1.936 -0.582", "H -2.614 2.727 -1.765", "H 1.619 1.062 -2.349", "H 1.942 1.259 -0.310", "H -0.328 0.435 -1.741", "H -1.715 1.210 -0.955", "H 0.696 1.616 -3.478", "H -0.907 -2.804 -0.179"], "saddle 6": ["N -2.087 0.272 -1.707", "Si -0.440 0.876 -0.885", "N 1.344 0.851 -0.628", "F -0.278 1.786 -2.334", "N -1.044 2.213 0.074", "Si -1.632 2.133 1.680", "F 0.131 -0.983 -2.388", "N 0.882 -2.915 -0.910", "O 2.141 0.613 1.913", "O -0.743 -0.393 0.247", "O 1.838 -2.083 1.674", "H -2.553 1.001 -2.251", "H -1.824 -0.490 -2.343", "H 1.437 0.982 2.469", "H 1.763 0.033 -1.073", "H -1.058 3.131 -0.366", "H -1.983 3.513 2.116", "H -2.855 1.296 1.841", "H -0.638 1.600 2.656", "H 1.224 -2.571 0.013", "H 1.792 1.657 -1.067", "H 1.630 -3.443 -1.369", "H 0.561 -2.087 -1.542", "H 1.966 -1.112 1.841", "H 1.824 0.771 0.947", "H 0.021 -0.622 0.792", "H 0.094 -3.550 -0.748", "H 1.241 -2.383 2.375", "H -2.755 -0.098 -1.027"], "saddle 7": ["N 0.181 1.171 -0.492", "Si 0.958 -0.024 0.597", "N 1.630 -1.545 -0.242", "F -0.549 -0.856 0.707", "N 1.039 0.131 2.298", "Si -0.138 -0.358 3.473", "F 2.483 0.678 0.333", "N -2.466 1.839 0.555", "O -2.073 -1.402 -1.651", "O 1.924 -1.085 -2.997", "O -0.293 0.236 -2.807", "H -0.766 1.458 -0.134", "H -0.031 0.764 -1.583", "H 1.019 -2.363 -0.151", "H 1.785 -1.389 -1.275", "H 1.873 0.588 2.666", "H -1.454 0.302 3.278", "H -0.365 -1.825 3.488", "H 0.391 0.044 4.802", "H -2.444 1.664 1.563", "H 2.548 -1.803 0.138", "H -2.872 2.769 0.427", "H -3.132 1.172 0.160", "H -1.476 -0.792 -2.170", "H -1.707 -1.341 -0.752", "H 1.080 -0.520 -3.036", "H 2.654 -0.470 -3.167", "H -0.545 0.940 -3.422", "H 0.745 2.017 -0.607"], "saddle 8": ["N -0.576 1.835 0.880", "Si -0.735 -0.034 0.729", "N -1.383 -1.354 -0.411", "F -2.306 0.163 1.294", "N -0.038 -0.751 2.120", "Si 1.615 -1.189 2.381", "F 0.655 -0.018 -0.212", "N 0.574 -3.369 -0.969", "O 1.524 3.121 -0.552", "O -1.700 1.105 -1.688", "O 0.280 2.398 -2.655", "H -1.371 2.310 0.443", "H 0.283 2.236 0.440", "H 2.386 2.681 -0.572", "H -2.210 -1.827 -0.033", "H -0.666 -0.910 2.907", "H 2.536 -0.032 2.233", "H 1.722 -1.704 3.770", "H 2.085 -2.246 1.450", "H 1.446 -2.950 -1.300", "H -1.671 -0.895 -1.286", "H 0.302 -4.068 -1.664", "H 0.805 -3.879 -0.113", "H 1.056 2.857 -1.443", "H -0.657 -2.093 -0.643", "H -0.937 1.668 -2.106", "H -2.471 1.689 -1.651", "H 0.030 3.145 -3.217", "H -0.579 2.111 1.869"]}, "run_times": ["search by a learned potential (OrbMol-v2) plus a model of solvation (29 atoms): 742 s on 32 vCPUs (AMD EPYC).", "convergence of saddles, with the descents to their ends, by B3LYP-D4 in C-PCM water, in PySCF, 13 runs (29 atoms): 364 to 876 s each on 8 vCPUs (AMD EPYC, Intel Xeon).", "relaxation of the lowest candidates by B3LYP-D4 in C-PCM water, in PySCF, 5 runs (29 atoms): 263 to 1,562 s each on 8 vCPUs (AMD EPYC, Intel Xeon).", "vibrations by B3LYP-D4 in C-PCM water, in PySCF, 14 runs (14 to 29 atoms): 147 to 1,565 s each on 16 vCPUs (AMD EPYC, Intel Xeon).", "def2-TZVPD single points in PySCF, in four functionals in SMD water, and in ωB97M-V also in C-PCM and a vacuum, 20 runs (2 to 29 atoms): 11 to 1,005 s each on 4 vCPUs (AMD EPYC).", "search by a learned potential (OrbMol-v2) plus a model of solvation, 3 runs (14 to 15 atoms): 185 to 397 s each on 16 vCPUs (AMD EPYC).", "relaxation of the lowest candidates by B3LYP-D4 in C-PCM water, in PySCF, 9 runs (2 to 15 atoms): 12 to 224 s each on 4 vCPUs (AMD EPYC, Intel Xeon).", "vibrations by B3LYP-D4 in C-PCM water, in PySCF, 4 runs (2 to 15 atoms): 7 to 250 s each on 4 vCPUs (AMD EPYC).", "search by a learned potential (OrbMol-v2) plus a model of solvation, 3 runs (2 to 9 atoms): 11 to 204 s each on 4 vCPUs (AMD EPYC)."]}